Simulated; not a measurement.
{"formula": "Sc4FeAu3", "space_group": "P4/mmm", "property": "optical response and colour of a metal", "method": {"name": "r²SCAN", "program": "dft", "known_error": "In our tests on 21 metals, its reflectance near 633 nm missed the measured one by 4 percentage points in the median, but by 19 to 28 in copper, TiN and AuAl₂, and in an earlier test by 38 in VN."}, "notes": ["The spectrum is that of independent particles, without local fields or spin–orbit coupling. The free electrons' damping isn't calculated, but taken as 0.1 eV. The transitions between bands are smeared by 0.1 eV, and their lifetimes, which would smooth peaks and dips, are left out.", "A reflectance is a flat surface's at normal incidence, and the colour is that of its mirror reflection in daylight. They and ε are means over polarisations. The film is free-standing and has that mean ε, and the sunlight is AM1.5G. The sphere is far smaller than the wavelength, and a value for a range is a mean over photon energy. The dip is the lowest clear local minimum from 390 to 750 nm, and its place is only rough.", "r²SCAN puts the filled d bands of Au too high, so any transitions from them begin too low, in a true metal by some tenths of an eV. These are the figures of the magnetic order that is given, and can change much with that order. The plasma energy and colour can be far off if the moments are false.", "The lowest plasmon is taken as the first energy at which ε₁ rises through zero with an ε₂ under 2, or under 5 if that zero is sharp. The strongest peak of energy loss can lie far higher. Over 8 eV ε₁ often grazes zero, so the plasmon can be many eV wide, and another zero could have counted. Its energy hasn't been tested against measurement.", "The remaining notes are on the crystal's structure and ground state.", "r²SCAN puts the magnetic metals Cr, Fe and Co too low in energy beside many of their compounds, so one that has been made can seem unstable, most of all where that element is among its competing phases.", "r²SCAN can give a metal moments that are too large, or that the real one lacks, and can choose the wrong order."], "caution": "The crystal's structure or ground state is in some doubt; see the notes after the results.", "structure": {"cell": {"a": 3.329, "c": 13.471}, "sites": [["Sc", "2g", 0, 0, 0.1144], ["Sc", "2g", 0, 0, 0.3711], ["Fe", "1c", 0.5, 0.5, 0], ["Au", "1d", 0.5, 0.5, 0.5], ["Au", "2h", 0.5, 0.5, 0.244]], "relaxed_in": "r²SCAN", "starting_structure": "a guess, made by putting other elements into a known structure and scaling its cell"}, "values": {"unscreened_plasma_energy_of_free_electrons_eV": 5.1, "least_unscreened_plasma_energy_over_polarisations_eV": 4.05, "polarisation_of_plasmon_and_onset": "across c", "lowest_plasmon_eV": 12.37, "interband_onset_eV": null, "reflectance_percent": {"450 nm": 34, "550 nm": 37, "633 nm": 51, "650 nm": 53}, "permittivity_at_633_nm": {"ε1": -3.8, "ε2": 7.7}, "dip_in_reflectance": {"wavelength_nm": 490, "reflectance_percent": 32}, "interband_ε2": {"0.5 eV": 56, "0.75 eV": 28, "1 eV": 17, "1.25 eV": 12, "1.5 eV": 14, "2 eV": 7.1, "3 eV": 8.1, "5 eV": 7.5}, "plasmonic_quality_−ε1/ε2_at_633_nm": 0.49, "colour_CIELAB": {"L*": 69, "a*": 10, "b*": 7, "C*": 13}, "sunlight_absorbed_by_an_opaque_piece_percent": 41, "daylight_through_a_10_nm_film_percent": 51, "width_of_hyperbolic_range_eV": 0.0, "absorption_of_a_small_sphere_in_water_um2_per_um3": {"400 to 700 nm": 25, "700 to 1350 nm": 7.6}, "mean_interband_ε2_from_800_to_2500_nm": 22}, "ground_state": {"method": "r²SCAN", "program": "dft", "energy_above_hull_meV_per_atom": 75, "magnetic_order": "ferromagnetic", "kind_of_order_is_decided_in_this_method": false}, "notes_on_the_results": {"notes": ["The free electrons' plasma energy is 5.10 eV (5.5 across c and 4.1 along c). The plasmon is given for light polarised across c, where the crystal conducts best. That polarisation's ε₁ first rises through zero at 2.32 eV, but with an ε₂ of 7.0 that is too damped to count as a plasmon. The lowest zero that is sharp, or has little loss, is the plasmon at 12.37 eV.", "Up to 8 eV, the mean ε₂ of the transitions between bands has local peaks of 9.8 at 3.6 eV and 9.9 at 5.8 eV. For light polarised across c, the ε₂ of the transitions between bands is already over 1 at 0.3 eV, the lowest energy that is looked at, so no onset is given. A clear window, in which it stays under 1 just above the plasmon, is looked for only where the plasmon lies under 5 eV.", "At 633 nm, depending on the polarisation, it reflects 49% across c and 57% along c, a contrast of 8 points.", "Between 0.5 and 5 eV, a small sphere of it in water absorbs with its most prominent peak at 2.08 eV, where its cross-section for each volume is 31 μm² per μm³ and ε is −2.7 + 6.1i for the polarisation that absorbs most. By 5 eV that cross-section has risen further, to 48. The sphere's plasmon needs ε₁ near −3.5 and a small ε₂.", "From 5.72 eV to 6.12 eV, ε₁ is negative for one polarisation and positive for another, and that is the widest of several such stretches. But to count as hyperbolic it has to be larger in size than ε₂ in both, and no such range is 0.05 eV wide. Within that stretch it comes nearest at 5.93 eV, where ε is −1.4 + 9.6i across c and 1.5 + 10i along c.", "The remaining notes are on the crystal's structure and ground state.", "The magnetic order is undecided, since the lowest states are too close to rank with confidence."]}, "run_times": {"this_property": ["r²SCAN single point with independent-particle optics (8 atoms, 576 k-points, 288-point k-mesh for the optics, 132 bands, k·p interpolation between the k-points, spin-polarised): 2.5 min on 4 vCPUs (AMD EPYC)."]}}